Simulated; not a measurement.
{"subject": "Diffusion of S in place of Co, with one Co vacancy, along the coincidence interface of Si-terminated CoSi2(111) with N-terminated WC-type TaN(0001)", "series": ["Vacancies, alone or with a guest, diffusing along the coincidence interface of Si-terminated CoSi2(111) with N-terminated WC-type TaN(0001), in which the moving element changes", "Diffusion of S in place of Co, with one Co vacancy, along interfaces of CoSi2 (fluorite), in which the liner or cap changes"], "method": "Plane-wave PAW r²SCAN, at a cutoff of 510 eV, with no spin–orbit coupling, zero-point energy, tunnelling or entropy. The periodic cell has 189 sites and one defect, 9.9 Å from its images. Its size is fixed, as are the atoms at its second interface, 15.2 Å away through the CoSi2 and 9.9 Å on the other side. The perfect crystal's cell has 96 sites, and meshes that are about as dense. The perfect crystal's lowest form was also relaxed in r²SCAN in a cell of 324 sites. That changes its lowest energy by -0.11 eV in r²SCAN, and the segregation energies count from there. PBEsol and RPBE take r²SCAN's change. The perfect crystal's barriers are still the smaller cell's. A learned potential proposed the defect's forms and the hops between them, some of several atoms at once, from 4.5 Å into the CoSi2, where heights are negative, to 1.0 Å beyond the interface. The guest wasn't tried on the sites of the TaN or inside that, where it may lie lower. An optimiser of ours then relaxed on r²SCAN's forces the forms that might be lowest, and the forms and saddles of the lowest routes, aiming at 0.03 eV/Å, on 4 k-points and with a Gaussian smearing of 0.25 eV. Those runs had no spin. It passed by those of the host's hops that the potential, corrected by the case's DFT results, put about 0.3 eV or more under their route's top. For some lesser hop it found only a path that stays under the route's top, and no saddle. Hops in which atoms pass from site to site in a ring round the cell, or that take an antisite about half its width from the rest of the defect, were left out. Each relaxed hop was traced from end to end, in steps that move no atom by more than about 1 Å, so a short one may have no points but its ends and its top. No frequencies were calculated. Each energy is a single point on 28 k-points, with a search for lower electronic states, extrapolated from a smearing of 0.15 eV. There the program solves a few k-points and interpolates to the rest, and the search's trials take a coarser mesh. The other methods are such single points on r²SCAN's deciding structures, on 28 k-points, scaled to their own volume of CoSi2: PBEsol (480 eV, lengths × 0.9993) and RPBE (480 eV, lengths × 1.0144). Lengths, charges and moments are r²SCAN's. A route is a chain of hops that carries S on without end, at least partly along the named direction, and its migration barrier is its highest point over that defect's lowest form. A guest and its vacancy or extra atom travel together, within about half the cell's width, so routes on which they part are left out. Of the host's atoms only Co was sent from site to site, so forms and routes with antisites weren't sought, though any that turned up count. They could raise or lower the barrier. Each migration barrier counts from the lowest state in its own cell, so where the interface binds the mover it can have a higher one than the crystal and still carry more.", "known_errors": "In random cases without a gap, a second search, twice as hard and on another potential, changed the easiest direction's value by 0.03 eV on average (2% of the mean value), and by over 0.1 eV in 4 of 32, and the other direction's by 0.02 eV on average (1% of the mean value), and by over 0.1 eV in 3 of 32. In tests, mostly of metals' grain boundaries, a new search in a cell of about twice the area changed the easiest direction's value by 0.15 eV on average (8% of the mean value), and by over 0.1 eV in 7 of 12, and the other direction's by 0.13 eV on average (6% of the mean value), and by over 0.1 eV in 3 of 11. One ordered boundary or interface at 0 K isn't a real one, which is more disordered and has many routes. ", "lab_check": "This sort missed its lab check, of activation energies along wires' interfaces. Differences between liners or caps were off by 0.39 eV, or 128% of their measured size. Real liners and caps are often amorphous, and ours are crystals.", "clean_interface": {"method": "r²SCAN", "surface_cells_of_wire_and_partner": [7, 12], "angle_between_their_shortest_lattice_vectors_deg": 10.9, "wire_strain_percent": 0, "partner_principal_strains_percent": [-2.2, -2.2], "wire_thickness_A": 15.2, "partner_thickness_A": 9.9, "wire_atoms_in_a_full_layer": 21, "wire_atoms_added_at_the_interface": 0, "wires_outer_layers": [{"atoms": 21, "spacing_from_the_partners_first_layer_A": 2.14}], "pairs_across_the_interface": {"Co-N": {"shortest_A": 2.03, "within_2.36_A": {"pairs_per_nm2": 7.0, "mean_A": 2.12}}, "Co-Ta": {"shortest_A": 3.08, "within_3.55_A": {"pairs_per_nm2": 3.5, "mean_A": 3.29}}, "Si-N": {"shortest_A": 1.7, "within_2.18_A": {"pairs_per_nm2": 14.0, "mean_A": 1.8}}, "Si-Ta": {"shortest_A": 2.53, "within_3.37_A": {"pairs_per_nm2": 12.8, "mean_A": 3.0}}}, "a_layer_of_the_wire": "It has 3 planes, over which its values are means. The outermost plane is 1.38 Å from the partner's first layer.", "work_of_parting_one_layer_within_the_wire_J_m2": 3.07, "found_by": "learned potentials' searches over translations and the number of the wire's formula units, with the lowest forms relaxed in r²SCAN. The orientation and termination were chosen, and the interface was kept sharp."}, "doubts": ["Some of these results are doubtful; see the notes after them."], "in_the_perfect_crystal": [{"defect": "S in place of Co, with one Co vacancy", "searched": {"PET-MAD": {"starts": 104, "forms": 58, "paths": 226}, "r²SCAN": {"forms": 4, "paths": 3, "further_tops_looked_at": 1}}, "forms": [{"form": "A", "S": {"neighbours_A": {"Si": [2.38, 2.38, 2.48, 2.49, 2.49, 2.49, 2.68, 2.69]}, "next_atom_beyond_those_A": 3.6, "Voronoi_volume_A3": 13.7, "from_the_nearest_Co_site_A": 0.21, "Bader_charge_e": -1.47}, "emptiest_Co_site_before_it_was_emptied": {"neighbours_A": {"Si": [2.3, 2.3, 2.3, 2.3, 2.3, 2.3, 2.3, 2.3]}, "next_atom_beyond_those_A": 3.76, "Voronoi_volume_A3": 10.6}, "nearest_atom_to_that_site_now_A": 1.99, "S_to_that_A": 3.97, "over_the_lowest_form_eV": {"r²SCAN": 0.0}}, {"form": "B", "S": {"neighbours_A": {"Co": [2.28, 2.28], "Si": [2.39, 2.4, 2.64, 2.73]}, "next_atom_beyond_those_A": 2.93, "Voronoi_volume_A3": 15.7, "from_the_nearest_Co_site_A": 1.8, "Bader_charge_e": -0.95}, "antisites": ["S on Si, 2.3 Å from the empty site", "Si on Co, 3.8 Å from the empty site"], "element_of_the_empty_site": "Co", "emptiest_Co_site_before_it_was_emptied": {"neighbours_A": {"Si": [2.3, 2.3, 2.3, 2.3, 2.3, 2.3, 2.3, 2.3]}, "next_atom_beyond_those_A": 3.76, "Voronoi_volume_A3": 10.6}, "nearest_atom_to_that_site_now_A": 0.05, "S_to_that_A": 2.73, "host_atoms_well_off_their_sites": 1, "over_the_lowest_form_eV": {"r²SCAN": 0.58}}, {"form": "C", "S": {"neighbours_A": {"Co": [2.18], "Si": [2.39, 2.43, 2.44, 2.47, 2.49, 2.51, 2.65]}, "next_atom_beyond_those_A": 3.65, "Voronoi_volume_A3": 12.7, "from_the_nearest_Co_site_A": 0.07, "Bader_charge_e": -1.42}, "antisites": ["Co on Si, 2.3 Å from the empty site", "Si on Co, 3.8 Å from the empty site"], "element_of_the_empty_site": "Co", "emptiest_Co_site_before_it_was_emptied": {"neighbours_A": {"Si": [2.3, 2.3, 2.3, 2.3, 2.3, 2.3, 2.3, 2.3]}, "next_atom_beyond_those_A": 3.76, "Voronoi_volume_A3": 10.6}, "nearest_atom_to_that_site_now_A": 0.11, "S_to_that_A": 3.72, "host_atoms_well_off_their_sites": 2, "over_the_lowest_form_eV": {"r²SCAN": 2.02}}], "main_hops": [{"hop": 1, "between_forms": ["C", "A"], "atoms_that_move_A": [["Co", 2.1], ["Si", 1.91]], "Co_at_the_top": {"neighbours_A": {"S": [2.27], "Si": [2.29, 2.3, 2.31, 2.38], "Co": [2.66]}, "next_atom_beyond_those_A": 3.21, "Voronoi_volume_A3": 14.5, "Bader_charge_e": -0.18}, "top_over_its_two_ends_eV": {"r²SCAN": [0.37, 2.39]}, "top_over_the_lowest_form_eV": {"r²SCAN": 2.39}}, {"hop": 2, "between_forms": ["B", "C"], "atoms_that_move_A": [["Co", 2.07], ["S", 1.73]], "S_at_the_top": {"neighbours_A": {"Co": [2.27], "Si": [2.37, 2.37, 2.39, 2.56, 2.62, 2.68, 2.83]}, "next_atom_beyond_those_A": 3.34, "Voronoi_volume_A3": 13.7, "Bader_charge_e": -1.32}, "top_over_its_two_ends_eV": {"r²SCAN": [1.8, 0.37]}, "top_over_the_lowest_form_eV": {"r²SCAN": 2.39}}, {"hop": 3, "between_forms": ["C", "C"], "atoms_that_move_A": [["Si", 1.82], ["Si", 1.82]], "Si_at_the_top": {"neighbours_A": {"Co": [2.21], "Si": [2.33, 2.34, 2.49, 2.5, 2.62, 2.75]}, "next_atom_beyond_those_A": 3.04, "Voronoi_volume_A3": 14.1, "Bader_charge_e": -0.12}, "top_over_its_two_ends_eV": {"r²SCAN": [0.39, 0.39]}, "top_over_the_lowest_form_eV": {"r²SCAN": 2.41}}], "lowest_route_in_any_direction": {"hops_in_a_repeat": 10, "repeat_A": 3.76, "highest_hop": 3, "migration_barrier_eV": {"r²SCAN": 2.41, "PBEsol": 2.34, "RPBE": 2.1}}}], "at_the_interface": [{"defect": "S in place of Co, with one Co vacancy", "searched": {"PET-MAD": {"starts": 550, "forms": 499, "paths": 241}, "r²SCAN": {"forms": 30, "paths": 5, "further_tops_looked_at": 11}}, "forms": [{"form": "A", "S": {"height_A": -1.68, "neighbours_A": {"Si": [2.26, 2.29, 2.37, 2.58, 2.63, 2.71], "N": [2.79]}, "next_atom_beyond_those_A": 2.92, "Voronoi_volume_A3": 14.1, "from_the_nearest_Co_site_A": 0.58, "Bader_charge_e": -1.4}, "emptiest_Co_site_before_it_was_emptied": {"height_A": -2.11, "neighbours_A": {"Si": [2.13, 2.26, 2.27, 2.28, 2.33, 2.33, 2.36]}, "next_atom_beyond_those_A": 3.01, "Voronoi_volume_A3": 11.6}, "nearest_atom_to_that_site_now_A": 1.79, "S_to_that_A": 3.74, "over_the_lowest_form_eV": {"r²SCAN": 0.0}}, {"form": "B", "S": {"height_A": -1.72, "neighbours_A": {"Si": [2.22, 2.31, 2.34, 2.37]}, "next_atom_beyond_those_A": 2.81, "Voronoi_volume_A3": 14.8, "from_the_nearest_Co_site_A": 0.65, "Bader_charge_e": -1.45}, "emptiest_Co_site_before_it_was_emptied": {"height_A": -0.99, "neighbours_A": {"N": [2.14, 2.19], "Si": [2.29, 2.34, 2.36, 2.38, 2.45, 2.58]}, "next_atom_beyond_those_A": 2.87, "Voronoi_volume_A3": 10.7}, "nearest_atom_to_that_site_now_A": 1.4, "S_to_that_A": 3.85, "host_atoms_well_off_their_sites": 4, "over_the_lowest_form_eV": {"r²SCAN": 0.02}}, {"form": "C", "S": {"height_A": -1.68, "neighbours_A": {"Si": [2.27, 2.29, 2.39, 2.55, 2.61, 2.7], "N": [2.8]}, "next_atom_beyond_those_A": 2.9, "Voronoi_volume_A3": 14.1, "from_the_nearest_Co_site_A": 0.76, "Bader_charge_e": -1.4}, "emptiest_Co_site_before_it_was_emptied": {"height_A": -2.11, "neighbours_A": {"Si": [2.13, 2.26, 2.27, 2.28, 2.33, 2.33, 2.36]}, "next_atom_beyond_those_A": 3.01, "Voronoi_volume_A3": 11.6}, "nearest_atom_to_that_site_now_A": 1.77, "S_to_that_A": 3.99, "over_the_lowest_form_eV": {"r²SCAN": 0.05}}, {"form": "D", "S": {"height_A": -1.72, "neighbours_A": {"Si": [2.25, 2.35, 2.35, 2.43, 2.43]}, "next_atom_beyond_those_A": 2.78, "Voronoi_volume_A3": 13.7, "from_the_nearest_Co_site_A": 0.68, "Bader_charge_e": -1.49}, "emptiest_Co_site_before_it_was_emptied": {"height_A": -1.35, "neighbours_A": {"N": [2.04], "Si": [2.24, 2.27, 2.3, 2.34, 2.36, 2.37, 2.48]}, "next_atom_beyond_those_A": 3.21, "Voronoi_volume_A3": 10.6}, "nearest_atom_to_that_site_now_A": 1.92, "S_to_that_A": 4.46, "host_atoms_well_off_their_sites": 1, "over_the_lowest_form_eV": {"r²SCAN": 0.3}}, {"form": "E", "S": {"height_A": -1.74, "neighbours_A": {"Si": [2.25, 2.28, 2.38, 2.41, 2.47]}, "next_atom_beyond_those_A": 2.81, "Voronoi_volume_A3": 13.9, "from_the_nearest_Co_site_A": 0.51, "Bader_charge_e": -1.5}, "emptiest_Co_site_before_it_was_emptied": {"height_A": -0.99, "neighbours_A": {"N": [2.14, 2.19], "Si": [2.29, 2.34, 2.36, 2.38, 2.45, 2.58]}, "next_atom_beyond_those_A": 2.87, "Voronoi_volume_A3": 10.7}, "nearest_atom_to_that_site_now_A": 1.96, "S_to_that_A": 3.99, "host_atoms_well_off_their_sites": 1, "over_the_lowest_form_eV": {"r²SCAN": 0.38}}, {"form": "F", "S": {"height_A": -1.7, "neighbours_A": {"Si": [2.23, 2.28, 2.3]}, "next_atom_beyond_those_A": 2.62, "Voronoi_volume_A3": 14.9, "from_the_nearest_Co_site_A": 0.71, "Bader_charge_e": -1.38}, "emptiest_Co_site_before_it_was_emptied": {"height_A": -2.11, "neighbours_A": {"Si": [2.13, 2.26, 2.27, 2.28, 2.33, 2.33, 2.36]}, "next_atom_beyond_those_A": 3.01, "Voronoi_volume_A3": 11.6}, "nearest_atom_to_that_site_now_A": 1.56, "S_to_that_A": 3.7, "over_the_lowest_form_eV": {"r²SCAN": 0.74}}, {"form": "G", "S": {"height_A": -1.75, "neighbours_A": {"Si": [2.25, 2.25, 2.28, 2.49, 2.69, 2.72]}, "next_atom_beyond_those_A": 2.87, "Voronoi_volume_A3": 14.1, "from_the_nearest_Co_site_A": 0.58, "Bader_charge_e": -1.5}, "emptiest_Co_site_before_it_was_emptied": {"height_A": -1.12, "neighbours_A": {"N": [2.12, 2.45], "Si": [2.25, 2.3, 2.35, 2.38, 2.47, 2.5, 2.58]}, "next_atom_beyond_those_A": 2.99, "Voronoi_volume_A3": 10.8}, "nearest_atom_to_that_site_now_A": 1.9, "S_to_that_A": 3.93, "over_the_lowest_form_eV": {"r²SCAN": 0.9}}], "main_hops": [{"hop": 1, "between_forms": ["F", "E"], "atoms_that_move_A": [["S", 3.94], ["Si", 1.07], ["Si", 0.83]], "S_at_the_top": {"height_A": -2.12, "neighbours_A": {"Si": [2.11, 2.23, 2.35], "Co": [2.57]}, "next_atom_beyond_those_A": 2.77, "Voronoi_volume_A3": 16.4, "Bader_charge_e": -1.36}, "top_over_its_two_ends_eV": {"r²SCAN": [2.14, 2.51]}, "top_over_the_lowest_form_eV": {"r²SCAN": 2.88}}, {"hop": 2, "between_forms": ["G", "D"], "atoms_that_move_A": [["Co", 3.61]], "Co_at_the_top": {"height_A": -0.47, "neighbours_A": {"N": [1.77, 2.25], "Si": [2.09, 2.21, 2.24]}, "next_atom_beyond_those_A": 2.52, "Voronoi_volume_A3": 10.9, "Bader_charge_e": -0.29, "moment_muB": 1.13}, "top_over_its_two_ends_eV": {"r²SCAN": [2.02, 2.62]}, "top_over_the_lowest_form_eV": {"r²SCAN": 2.92}}], "lowest_route_along_[-101]": {"hops_in_a_repeat": 24, "repeat_A": {"[-101]": 1.88, "[1-21]": 9.76}, "highest_hop": 2, "migration_barrier_eV": {"r²SCAN": 2.92, "PBEsol": 2.75, "RPBE": 2.65}}, "lowest_route_along_[1-21]": {"hops_in_a_repeat": 24, "repeat_A": {"[-101]": 1.88, "[1-21]": 9.76}, "highest_hop": 2, "migration_barrier_eV": {"r²SCAN": 2.92, "PBEsol": 2.75, "RPBE": 2.65}}}], "result": {"in the perfect crystal": {"migration_barrier_eV": {"r²SCAN": 2.41, "PBEsol": 2.34, "RPBE": 2.1}}, "along [-101]": {"migration_barrier_eV": {"r²SCAN": 2.92, "PBEsol": 2.75, "RPBE": 2.65}}, "along [1-21]": {"migration_barrier_eV": {"r²SCAN": 2.92, "PBEsol": 2.75, "RPBE": 2.65}}, "segregation_energy_eV_negative_if_bound": {"r²SCAN": -2.15, "PBEsol": -1.96, "RPBE": -1.91}, "easiest_top_over_the_lowest_state_in_the_perfect_crystal_eV": {"r²SCAN": 0.76, "PBEsol": 0.79, "RPBE": 0.75}, "easiest_direction_less_the_perfect_crystal_eV": {"r²SCAN": 0.5, "PBEsol": 0.4, "RPBE": 0.55}, "agreement": "The methods agree on the sign. In r²SCAN, PBEsol and RPBE the migration barrier is higher along the interface. They span 0.15 eV, or 27% of the largest.", "with_the_segregation_energy_counted": {"about": "That difference plus the segregation energy is the change in the activation energy of the flux that this defect carries, while it's dilute and in equilibrium with the perfect crystal. A strongly bound one soon fills its sites, and then gains less. Another defect may carry more.", "easiest_direction_less_the_perfect_crystal_eV": {"r²SCAN": -1.65, "PBEsol": -1.55, "RPBE": -1.36}, "agreement": "The methods agree on the sign. In r²SCAN, PBEsol and RPBE that flux has a lower activation energy along the interface. They span 0.29 eV, or 18% of the largest."}, "log10_rates": {"about": "The common logarithm of (kT/h) exp(−E/kT), per second, with that migration barrier as E. The prefactor is assumed, and entropies and correlation are left out, so it may be off by a few powers of ten. It's for a defect that is already there.", "at_100_C": {"easiest direction": {"r²SCAN": -26.5, "PBEsol": -24.3, "RPBE": -22.9, "spread": 3.6}, "perfect crystal": {"r²SCAN": -19.7, "PBEsol": -18.7, "RPBE": -15.5, "spread": 4.2}}, "at_400_C": {"easiest direction": {"r²SCAN": -8.7, "PBEsol": -7.4, "RPBE": -6.7, "spread": 2.0}, "perfect crystal": {"r²SCAN": -4.9, "PBEsol": -4.4, "RPBE": -2.6, "spread": 2.3}}}}, "structures": {"of": "S in place of Co, with one Co vacancy, at the interface, relaxed in r²SCAN", "cell_A": [[9.3964, 3.255, 0.0], [-7.5171, 6.51, 0.0], [-0.7754, 0.2275, 25.0582]], "interface_at_z_A": 12.53, "symbols": "Si Si Si Si Si Si Si Si Si Si Si Si Si Si Ta Ta Ta Ta Ta Ta Ta Ta Ta Ta Ta Ta N N N N N N N N N N N N Co Co Co Co Co Co Co Si Si Si Si Si Si Si Si Si Si Si Si Si Si Si Si Si Si Si Si Si Si Si Si Si Si Si Si Si Si Si Si Si Si Si Si Si Si Si Si Si Si Si Si Si Si Si Si Si Si Si Si Si Si Si Si N N N N N N N N N N N N Ta Ta Ta Ta Ta Ta Ta Ta Ta Ta Ta Ta N N N N N N N N N N N N Ta Ta Ta Ta Ta Ta Ta Ta Ta Ta Ta Ta N N N N N N N N N N N N Co Co Co Co Co Co Co Co Co Co Co Co Co Co Co Co Co Co Co Co Co Co Co Co Co Co S", "lowest_form_A": [[-0.59, 0.9, 23.2], [-2.21, 4.07, 23.35], [-4.24, 7.51, 22.83], [1.65, 4.19, 22.98], [0.08, 7.57, 22.54], [5.31, 4.47, 23.31], [3.68, 7.44, 23.27], [-2.16, 1.92, 24.7], [-4.09, 5.49, 24.52], [1.62, 2.03, 24.68], [-0.27, 5.27, 24.54], [-2.31, 8.39, 24.72], [3.48, 5.18, 24.72], [1.52, 8.48, 24.53], [0.34, 1.65, 20.4], [-3.5, 4.88, 20.4], [-2.52, 2.18, 20.39], [0.32, 9.25, 20.28], [-6.31, 5.42, 20.39], [4.04, 5.92, 20.4], [5.02, 3.21, 20.4], [1.24, 6.48, 20.29], [2.19, 3.77, 20.4], [-4.4, 7.58, 20.32], [-1.62, 7.06, 20.34], [-0.64, 4.39, 20.41], [-1.22, 1.07, 21.62], [-5.1, 4.27, 21.66], [5.32, 4.85, 21.65], [-1.12, 8.68, 21.72], [1.47, 8.1, 21.56], [2.38, 5.4, 21.76], [3.46, 2.63, 21.77], [-0.35, 6.09, 21.67], [0.6, 3.31, 21.8], [-5.9, 7.04, 21.73], [-3.16, 6.54, 21.75], [-2.22, 3.82, 21.66], [6.92, 2.9, 23.79], [-4.01, 3.24, 24.41], [-6.06, 6.5, 23.66], [-0.22, 3.02, 23.9], [-2.21, 6.38, 23.61], [3.49, 3.05, 23.75], [1.75, 6.31, 23.8], [-5.23, 6.08, 0.99], [0.46, 2.8, 1.11], [-1.4, 6.04, 0.99], [4.2, 2.8, 1.09], [2.33, 6.06, 1.03], [0.4, 9.27, 1.05], [6.04, 5.95, 1.46], [0.46, 0.61, 2.64], [-1.41, 3.89, 2.64], [-3.33, 7.08, 2.63], [2.27, 3.86, 2.65], [0.44, 7.13, 2.61], [6.07, 3.81, 2.69], [4.15, 7.16, 2.63], [-3.33, 4.96, 4.09], [2.31, 1.71, 4.17], [0.42, 4.97, 4.13], [-1.46, 8.22, 4.18], [4.16, 4.97, 4.22], [2.3, 8.24, 4.12], [-1.46, 1.7, 4.2], [-5.22, 6.07, 5.72], [0.41, 2.8, 5.73], [-1.45, 6.06, 5.69], [4.17, 2.78, 5.7], [2.29, 6.07, 5.69], [0.42, 9.31, 5.68], [6.05, 6.08, 5.72], [-1.45, 3.88, 7.21], [-3.34, 7.16, 7.19], [2.27, 3.89, 7.22], [0.4, 7.16, 7.2], [6.05, 3.9, 7.24], [4.14, 7.2, 7.19], [0.42, 0.64, 7.23], [-3.32, 5.02, 8.66], [2.28, 1.76, 8.84], [0.41, 4.97, 8.78], [-1.44, 8.25, 8.77], [4.14, 4.98, 8.57], [2.28, 8.26, 8.76], [-1.48, 1.73, 8.74], [0.49, 2.8, 10.4], [-1.47, 6.1, 10.25], [4.18, 2.63, 10.26], [2.1, 6.14, 10.26], [0.41, 9.29, 10.22], [6.07, 6.2, 10.29], [-5.3, 6.19, 10.3], [-1.53, 3.89, 11.67], [-3.28, 6.84, 11.6], [1.97, 3.86, 12.27], [0.37, 7.18, 11.98], [6.44, 3.82, 12.25], [4.36, 7.39, 11.55], [-7.24, 7.13, 11.86], [-1.28, 1.03, 13.04], [-4.99, 4.27, 13.23], [5.4, 4.79, 13.24], [-1.28, 8.74, 13.12], [1.5, 8.04, 13.1], [2.47, 5.28, 13.31], [3.26, 2.74, 13.18], [-0.23, 6.0, 13.18], [0.67, 3.29, 13.38], [-6.08, 7.11, 13.17], [-3.16, 6.49, 13.25], [-2.15, 3.82, 13.26], [0.27, 1.65, 14.58], [-3.45, 4.87, 14.53], [-2.5, 2.17, 14.56], [0.31, 9.19, 14.51], [-6.29, 5.39, 14.47], [4.08, 5.9, 14.5], [4.95, 3.21, 14.54], [1.29, 6.47, 14.56], [2.17, 3.77, 14.73], [-4.45, 7.59, 14.5], [-1.58, 7.06, 14.5], [-0.62, 4.37, 14.57], [-1.28, 1.08, 16.03], [-5.03, 4.32, 15.99], [5.32, 4.86, 16.02], [-1.27, 8.67, 16.0], [1.56, 8.13, 15.99], [2.51, 5.42, 16.07], [3.44, 2.67, 16.06], [-0.32, 5.97, 16.02], [0.59, 3.24, 16.09], [-5.98, 7.04, 16.0], [-3.15, 6.5, 15.99], [-2.2, 3.8, 16.02], [0.29, 1.62, 17.48], [-3.47, 4.87, 17.45], [-2.52, 2.17, 17.47], [0.3, 9.22, 17.42], [-6.28, 5.41, 17.43], [4.07, 5.96, 17.47], [5.0, 3.24, 17.46], [1.24, 6.5, 17.44], [2.18, 3.78, 17.52], [-4.41, 7.57, 17.44], [-1.59, 7.04, 17.43], [-0.65, 4.34, 17.48], [-1.26, 1.1, 18.88], [-5.04, 4.33, 18.9], [5.31, 4.86, 18.91], [-1.27, 8.67, 18.86], [1.56, 8.13, 18.84], [2.5, 5.4, 18.9], [3.44, 2.7, 18.9], [-0.34, 5.97, 18.87], [0.61, 3.26, 18.93], [-5.98, 7.04, 18.89], [-3.16, 6.49, 18.88], [-2.22, 3.81, 18.92], [2.3, 8.23, 1.77], [-1.42, 1.67, 1.89], [-3.31, 4.93, 1.7], [2.34, 1.69, 1.87], [0.44, 4.98, 1.79], [-1.47, 8.18, 1.87], [4.14, 4.93, 1.94], [4.18, 7.17, 4.92], [0.43, 0.63, 4.93], [-1.46, 3.89, 4.92], [-3.34, 7.11, 4.91], [2.28, 3.88, 4.95], [0.43, 7.15, 4.9], [6.04, 3.89, 4.97], [6.01, 6.11, 8.06], [-5.2, 6.09, 8.08], [0.43, 2.81, 8.08], [-1.47, 6.07, 8.0], [4.16, 2.79, 8.02], [2.27, 6.08, 8.0], [0.41, 9.34, 7.98], [-1.52, 1.74, 10.98], [2.45, 1.71, 11.38], [0.31, 5.03, 11.07], [-1.44, 8.29, 11.13], [2.3, 8.25, 11.07], [3.97, 4.81, 10.85]], "top_of_the_easiest_route_A": [[-0.59, 0.9, 23.2], [-2.21, 4.07, 23.35], [-4.24, 7.51, 22.83], [1.65, 4.19, 22.98], [0.08, 7.57, 22.54], [5.31, 4.47, 23.31], [3.68, 7.44, 23.27], [-2.16, 1.92, 24.7], [-4.09, 5.49, 24.52], [1.62, 2.03, 24.68], [-0.27, 5.27, 24.54], [-2.31, 8.39, 24.72], [3.48, 5.18, 24.72], [1.52, 8.48, 24.53], [0.34, 1.65, 20.4], [-3.5, 4.88, 20.4], [-2.52, 2.18, 20.39], [0.32, 9.25, 20.28], [-6.31, 5.42, 20.39], [4.04, 5.92, 20.4], [5.02, 3.21, 20.4], [1.24, 6.48, 20.29], [2.19, 3.77, 20.4], [-4.4, 7.58, 20.32], [-1.62, 7.06, 20.34], [-0.64, 4.39, 20.41], [-1.22, 1.07, 21.62], [-5.1, 4.27, 21.66], [5.32, 4.85, 21.65], [-1.12, 8.68, 21.72], [1.47, 8.1, 21.56], [2.38, 5.4, 21.76], [3.46, 2.63, 21.77], [-0.35, 6.09, 21.67], [0.6, 3.31, 21.8], [-5.9, 7.04, 21.73], [-3.16, 6.54, 21.75], [-2.22, 3.82, 21.66], [6.92, 2.9, 23.79], [-4.01, 3.24, 24.41], [-6.06, 6.5, 23.66], [-0.22, 3.02, 23.9], [-2.21, 6.38, 23.61], [3.49, 3.05, 23.75], [1.75, 6.31, 23.8], [-5.2, 6.06, 0.98], [0.49, 2.77, 1.1], [-1.37, 6.02, 0.98], [4.22, 2.78, 1.08], [2.35, 6.04, 1.02], [0.42, 9.25, 1.04], [6.09, 5.92, 1.45], [0.5, 0.58, 2.6], [-1.38, 3.86, 2.61], [-3.3, 7.05, 2.61], [2.31, 3.83, 2.61], [0.47, 7.1, 2.57], [6.1, 3.78, 2.67], [4.19, 7.14, 2.59], [-3.27, 4.91, 4.07], [2.36, 1.66, 4.14], [0.48, 4.92, 4.1], [-1.41, 8.16, 4.15], [4.23, 4.91, 4.18], [2.37, 8.18, 4.08], [-1.4, 1.65, 4.17], [-5.16, 6.0, 5.68], [0.48, 2.74, 5.65], [-1.38, 6.01, 5.6], [4.23, 2.73, 5.66], [2.37, 6.01, 5.6], [0.48, 9.25, 5.63], [6.12, 6.0, 5.69], [-1.39, 3.82, 7.19], [-3.28, 7.08, 7.18], [2.37, 3.81, 7.15], [0.52, 7.1, 7.1], [6.12, 3.84, 7.18], [4.28, 7.08, 7.12], [0.5, 0.57, 7.15], [-3.24, 4.95, 8.55], [2.37, 1.64, 8.76], [0.54, 4.88, 8.63], [-1.41, 8.2, 8.7], [4.27, 4.85, 8.68], [2.32, 8.19, 8.62], [-1.38, 1.66, 8.79], [0.53, 2.69, 10.22], [-0.99, 6.18, 10.09], [4.28, 2.76, 10.24], [2.52, 5.96, 10.02], [0.57, 9.23, 10.14], [6.03, 5.77, 10.31], [-5.51, 6.03, 10.25], [-0.81, 3.56, 12.08], [-3.17, 7.08, 11.64], [2.1, 3.67, 12.19], [0.32, 7.01, 11.98], [6.08, 3.82, 12.04], [4.43, 7.29, 11.45], [-7.46, 6.58, 12.22], [-1.24, 1.06, 13.14], [-4.99, 4.3, 13.16], [5.33, 4.82, 13.23], [-1.28, 8.81, 13.11], [1.49, 8.21, 13.02], [2.45, 5.23, 13.36], [3.27, 2.76, 13.24], [-0.3, 6.06, 13.31], [0.58, 3.27, 13.26], [-6.09, 7.04, 13.18], [-3.16, 6.54, 13.25], [-2.08, 3.8, 13.26], [0.28, 1.62, 14.6], [-3.43, 4.87, 14.5], [-2.51, 2.17, 14.54], [0.27, 9.23, 14.53], [-6.26, 5.39, 14.52], [4.07, 5.92, 14.52], [4.93, 3.24, 14.55], [1.27, 6.52, 14.6], [2.12, 3.76, 14.72], [-4.46, 7.58, 14.51], [-1.61, 7.09, 14.54], [-0.63, 4.4, 14.64], [-1.28, 1.09, 16.03], [-5.02, 4.32, 15.99], [5.3, 4.87, 16.02], [-1.29, 8.69, 16.01], [1.55, 8.14, 16.02], [2.49, 5.42, 16.07], [3.41, 2.69, 16.06], [-0.33, 6.0, 16.05], [0.58, 3.25, 16.1], [-5.98, 7.03, 16.02], [-3.16, 6.51, 15.99], [-2.21, 3.8, 16.03], [0.28, 1.62, 17.49], [-3.47, 4.87, 17.45], [-2.53, 2.17, 17.47], [0.29, 9.23, 17.43], [-6.28, 5.42, 17.44], [4.06, 5.96, 17.47], [4.99, 3.25, 17.47], [1.24, 6.51, 17.46], [2.17, 3.79, 17.52], [-4.41, 7.58, 17.45], [-1.6, 7.06, 17.45], [-0.66, 4.34, 17.5], [-1.26, 1.1, 18.89], [-5.04, 4.33, 18.91], [5.31, 4.87, 18.92], [-1.27, 8.68, 18.87], [1.55, 8.14, 18.85], [2.5, 5.41, 18.9], [3.44, 2.7, 18.91], [-0.35, 5.98, 18.88], [0.6, 3.26, 18.93], [-5.98, 7.04, 18.9], [-3.16, 6.49, 18.88], [-2.22, 3.81, 18.92], [2.33, 8.21, 1.74], [-1.39, 1.64, 1.89], [-3.28, 4.9, 1.69], [2.37, 1.66, 1.85], [0.47, 4.95, 1.77], [-1.45, 8.15, 1.86], [4.18, 4.91, 1.91], [4.26, 7.11, 4.86], [0.49, 0.56, 4.88], [-1.4, 3.83, 4.89], [-3.29, 7.06, 4.89], [2.35, 3.83, 4.89], [0.5, 7.09, 4.84], [6.1, 3.83, 4.93], [6.12, 6.0, 8.06], [-5.16, 5.98, 8.02], [0.49, 2.72, 7.97], [-1.33, 6.03, 7.89], [4.22, 2.72, 7.98], [2.42, 6.02, 7.89], [0.48, 9.27, 7.92], [-1.42, 1.53, 11.13], [2.45, 1.6, 11.06], [0.72, 4.95, 10.86], [-1.28, 8.24, 11.07], [2.46, 6.43, 12.06], [-2.77, 5.06, 10.74]]}, "notes_on_the_results": {"doubts": ["For S in place of Co, with one Co vacancy, at the interface: the final single point at its highest point along [-101] is magnetic, which lowers it by 0.10 eV in r²SCAN, and it wasn't relaxed in that state.", "For S in place of Co, with one Co vacancy, at the interface: the final single point at its highest point along [1-21] is magnetic, which lowers it by 0.10 eV in r²SCAN, and it wasn't relaxed in that state.", "For S in place of Co, with one Co vacancy, in the perfect crystal: its route in any direction passes a form with an atom on another element's site, and such routes weren't sought systematically."]}, "run_times": ["search for forms and paths on the learned potential PET-MAD (188 atoms): 13,746 s on 16 vCPUs (AMD EPYC).", "r²SCAN relaxations of forms, paths and saddles in the DFT code, 13 runs (188 atoms): 33 to 270 s each on one H100.", "force constants on the learned potential PET-MAD, from which DFT's optimiser starts, 11 runs (188 atoms): 94 to 425 s each on 8 vCPUs (AMD EPYC, Intel Xeon).", "search for forms and paths on the learned potential PET-MAD, 18 runs (95 to 188 atoms): 4 to 4,247 s each on 8 vCPUs (AMD EPYC, Intel Xeon).", "r²SCAN single point, with a search for lower electronic states, in the DFT code, 11 runs (188 to 324 atoms): 68 to 112 s each on one H100.", "PBEsol stresses of the perfect crystal, for its lattice, in the DFT code (3 atoms): 6 s on 16 vCPUs (AMD EPYC).", "PBEsol single point, with a search for lower electronic states, in the DFT code, 5 runs (188 to 189 atoms): 28 to 33 s each on one H100.", "RPBE stresses of the perfect crystal, for its lattice, in the DFT code (3 atoms): 6 s on 16 vCPUs (AMD EPYC).", "RPBE single point, with a search for lower electronic states, in the DFT code, 4 runs (188 atoms): 31 to 58 s each on one H100.", "r²SCAN single point, with a search for lower electronic states, in the DFT code (189 atoms): 76 s on one H200.", "RPBE single point, with a search for lower electronic states, in the DFT code (189 atoms): 30 s on one H200.", "r²SCAN relaxations of forms, paths and saddles in the DFT code, 10 runs (95 atoms): 90 to 1,201 s each on 8 vCPUs (AMD EPYC, Intel Xeon).", "r²SCAN single point, with a search for lower electronic states, in the DFT code, 8 runs (95 to 96 atoms): 340 to 913 s each on 8 vCPUs (AMD EPYC, Intel Xeon).", "PBEsol single point, with a search for lower electronic states, in the DFT code, 4 runs (95 to 96 atoms): 219 to 335 s each on 8 vCPUs (AMD EPYC, AMD EPYC 9755).", "RPBE single point, with a search for lower electronic states, in the DFT code, 4 runs (95 to 96 atoms): 174 to 389 s each on 8 vCPUs (AMD EPYC, AMD EPYC 9755).", "r²SCAN relaxation (95 atoms): 61 s on 8 vCPUs (AMD EPYC).", "r²SCAN relaxation (323 atoms): 16 s on one H100."]}